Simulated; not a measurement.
{"formula": "RbLi2YBr6", "space_group": "R3", "property": "effective masses", "method": {"name": "r²SCAN+rVV10 without spin–orbit coupling or phonons, as the bare bands' conductivity masses, averaged over each edge's carriers at 300 K", "program": "The DFT code and BoltzTraP2 26.3.1"}, "notes": ["A carrier's mass is the harmonic mean over directions.", "The distance to the next band is the least at one k-point, among the states within 0.1 eV of the edge.", "Coordinates of k are in the reciprocal axes of the conventional cell.", "The remaining notes are on the crystal's structure and ground state.", "The gap of a halide in r²SCAN+rVV10 is typically 25 to 35% too narrow, by our tests."], "caution": "Some of these results are doubtful; see the notes after them.", "structure": {"cell": {"a": 7.213, "c": 19.525}, "sites": [["Rb", "3a", 0, 0, 0], ["Li", "3a", 0, 0, 0.2155], ["Li", "3a", 0, 0, 0.7266], ["Y", "3a", 0, 0, 0.5336], ["Br", "9b", 0.0054, 0.3478, 0.4665], ["Br", "9b", 0.1064, 0.7686, 0.2951]], "relaxed_in": "r²SCAN+rVV10", "starting_structure": "a calculated one from the Alexandria database"}, "values": {"electron_mass_mₑ": 9.1, "electron_masses_by_direction_mₑ": {"in the ab plane": 12, "along c": 6.0}, "electron_density_of_states_mass_mₑ": 14, "effective_density_of_conduction_states_at_300_K_per_cm3": 1.3e+21, "conduction_bottom_at": "zone-boundary point k = (0.5, 0, 0.5)", "distance_to_the_next_conduction_band_eV": 0.01, "hole_mass_mₑ": 3.3, "hole_masses_by_direction_mₑ": {"in the ab plane": 2.3, "along c": 17}, "hole_density_of_states_mass_mₑ": 14, "effective_density_of_valence_states_at_300_K_per_cm3": 1.3e+21, "valence_top_at": "near k = (0, 0.44, 0.39)", "distance_to_the_next_valence_band_eV": 0.0}, "ground_state": {"method": "r²SCAN+rVV10", "program": "dft", "energy_above_hull_meV_per_atom": 44, "magnetic_order": "none"}, "notes_on_the_results": {"on_the_method": {"known_error": "We have no test on bands as narrow as its electrons' and holes', whose masses depend strongly on the functional, and whose real carriers often hop as small polarons."}}, "run_times": {"this_property": ["r²SCAN+rVV10 single point with band energies, 5 runs (10 atoms, 50 k-points): from 12 s (bands at 40 k-points) to 36 s (bands at 320 k-points) on 16 vCPUs (Intel Xeon), summing to 1.8 min.", "r²SCAN+rVV10 single point with band energies (10 atoms, 50 k-points, bands at 1 k-point): 7 s on 4 vCPUs (Intel Xeon).", "BoltzTraP2, band interpolation and Boltzmann transport (10 atoms, 9 bands, 554 irreducible k-points): 7 s on 4 vCPUs (Intel Xeon).", "Together these used 29 vCPU-minutes."]}}